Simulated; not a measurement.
{"formula": "Zn2Te3O8", "space_group": "C2/c", "property": "point defect", "of": {"defect": "Zn vacancy"}, "method": {"name": "r²SCAN supercell at one k-point, searched from several starting structures in PBEsol, corrected for its size, and set against HSE06's band edges", "program": "VASP 6.6.1, with our DFT code for the band edges and the permittivity, and pydefect 0.10.1 for the correction", "known_error": "This sort of defect wasn't checked systematically, but donors' levels deeper than 0.1 eV were 0.4 eV from measured ones on average, and anion vacancies' 0.6 eV, and localised holes were up to 0.8 eV too deep; formation energies were 0.5 eV off for Schottky and Frenkel pairs, nearly all in halides, and a like calculation of neutral oxygen vacancies was 0.8 eV off."}, "notes": ["Charges from +4 to −2 were calculated, in a supercell of 78 atoms whose images lie 10.0 Å apart. There, at one mean-value k-point, away from Γ, VASP relaxed 47 defect structures with PBEsol, and then, with r²SCAN, the best at each charge that the defect held. A relaxation stops, often at its first step in the second functional, once it is predicted to gain under 4 meV more in the first or 8 meV in the second, and that gain is counted. One that runs out of steps may have up to 50 meV left. The size correction (after Kumagai and Oba) uses a static permittivity of 10 to 29 by axis.", "At a charge of 0 or above, the vacancy's holes can bond the anions around it in many ways. So further starting structures brought those anions together, or moved one towards the empty site. The most promising new structures, if any, were also relaxed in r²SCAN, and count where it finds them clearly lower. A still lower one isn't ruled out.", "The remaining notes are on the crystal's structure and ground state.", "The gap in r²SCAN is typically 20 to 30% too narrow, by our tests."], "caution": "Some of these results are doubtful; see the notes after them.", "structure": {"cell": {"a": 12.696, "b": 5.192, "c": 11.833, "beta": 99.71}, "sites": [["Zn", "8f", 0.2275, 0.2197, 0.3427], ["Te", "4e", 0, 0.8664, 0.25], ["Te", "8f", 0.1368, 0.2035, 0.0534], ["O", "8f", 0.0815, 0.0908, 0.3545], ["O", "8f", 0.1133, 0.1037, 0.6411], ["O", "8f", 0.1971, 0.388, 0.1863], ["O", "8f", 0.2355, 0.5179, 0.4624]], "relaxed_in": "r²SCAN", "starting_structure": "a measured one from the Crystallography Open Database"}, "values": {"host_band_gap_eV": 4.75, "stable_charges": [2, 0, -1, -2], "further_charges_may_be_stable": true, "transition_levels": [{"charges": "+2/0", "above_valence_band_eV": 0.76, "below_conduction_band_eV": 3.99}, {"charges": "0/-1", "above_valence_band_eV": null, "below_conduction_band_eV": null}, {"charges": "-1/-2", "above_valence_band_eV": 1.54, "below_conduction_band_eV": 3.21, "kind": "hole localised at the defect"}], "formation_energy_with_fermi_level_at_valence_band_top_eV": {"+2": 1.66, "+1": 2.66, "0": 3.18, "-1": 4.51, "-2": 6.06}, "formation_energy_with_fermi_level_in_mid_gap_eV": 1.3, "growth_for_these_energies": {"favours_the_defect": "most", "chemical_potentials_from_elements_at_0_K_eV": {"Zn": -2.46}, "in_equilibrium_with": ["O₂ gas at 1000 K and 1 bar", "solid TeO₂ from the Materials Project"]}, "opposite_growth": {"chemical_potentials_from_elements_at_0_K_eV": {"Zn": -1.59}, "in_equilibrium_with": ["elemental Te", "solid ZnTeO₃ from the Materials Project"], "adds_to_formation_energy_eV": 0.87}, "unpaired_electrons": {"+2": 0, "0": 0, "-1": 1, "-2": 0}}, "ground_state": {"method": "r²SCAN", "program": "our DFT code", "energy_above_hull_meV_per_atom": 0, "magnetic_order": "none"}, "notes_on_the_results": {"notes": ["Aligned by the mean electrostatic potential, HSE06's valence-band top lies 0.59 eV below r²SCAN's, and its conduction-band bottom 0.30 eV above r²SCAN's, whose gap is 3.87 eV with the supercell's settings. These values leave out spin–orbit coupling, which narrows the ground state's gap by 0.03 eV. Unless it is said below, a deep level stays put while those edges move, so its depth changes by that edge's shift.", "The level (+2/0) takes more than one electron at once (negative U), and there the charge +1 lies 0.24 eV higher. The level (0/−1) isn't settled, since if the localised hole comes out too deep, it comes out too near the valence band. The crossing (0/−2) doesn't depend on that, and lies 1.44 eV above the valence-band top. At the level (−1/−2) the hole is localised on and around one Te (one with 4 O neighbours). Its energy is taken from the orbital that it empties, in the distorted cell with that orbital filled, since r²SCAN would spread it out, and moves with the valence-band top from r²SCAN to HSE06. In our tests holes that spread this far over their neighbours came out 0.2 to 0.3 eV too deep in a cell of the usual size.", "At a charge of −2, its 5 nearest O (at first 2.00 to 2.20 Å away) move about 0.15 Å outwards. At a charge of 0, its 5 nearest O (at first 2.00 to 2.20 Å away) move by up to 0.4 Å outwards. At a charge of +2, one O atom nearby moves 2.1 Å, into the empty site, and then has 2 O at 1.41 to 1.47 Å. At a charge of −1 the defect has the localised hole. 26% of its orbital is on one Te, with 58% in all on four O nearby. The Te's 4 bonds to O, of 1.90 to 2.25 Å, change by between −0.13 and +0.01 Å. Another bond of 2.64 Å, between one O and one Te, shortens by 0.49 Å.", "The following capture's numbers are only for information, and aren't settled, since the carrier is loosely trapped, and in GaN such a one's emission came out 0.8 eV too low. At a charge of −1 the defect can capture an electron from the conduction-band bottom, which frees 3.21 eV. The atoms then move, by 4.6 amu^½ Å in mass-weighted distance, and give 1.14 eV to phonons, so the emission peaks at 2.07 eV. Of that relaxation, 0.31 eV is the correction for the cell's size, mostly for the ions' polarisation beyond it. The motion and its forces are only those within the cell. By the forces that set off that motion, the phonons' mean energy is 59 meV, and so the Huang–Rhys factor is 19. That makes the band 0.61 eV wide at half its height in the cold, and 0.68 eV at 300 K. The two states' parabolas cross 0.94 eV up, which is the classical barrier to capture without light. Any error in HSE06's gap passes into these energies.", "These further numbers aren't settled. A state at a charge of +4 isn't counted, since this method can't put a further, loosely held hole on the same footing as the trapped first one. If it is counted, then by r²SCAN's own states, at +4, +3, +2, +1, 0, −1 and −2, without the trapped one, (+4/+2) lies 0.71 eV above the valence-band top.", "By this method a hole also traps itself in the perfect crystal, by 0.67 eV, so no more than the rest of its depth binds it to the defect.", "These numbers aren't settled, and are only for information. Counted from the valence-band top, the runs put the level (0/−1) at 1.33 eV.", "O₂ is taken as no richer than at 1000 K and 1 bar, and all else is at 0 K. With the Fermi level less than 1.72 eV below the conduction-band bottom its energy is below zero, so it would form until it had pushed the Fermi level back.", "By this method, the last hole at a charge of +2 is bound hardly more deeply, if at all, than one that traps itself in the perfect crystal, which gains 0.67 eV with its self-interaction avoided. So it may belong or pass to the host, and that charge may not be stable. The charge −1 is stable by only 0.10 eV, which is within this method's error, so it may not be stable at all. Only the nearest neighbours are listed, so longer bonds may be left out. HSE06 often makes so wide a gap too narrow, by a few tenths of an eV or, in the widest, by over 2 eV, so levels may lie further from one edge or both than is given, and one just inside the true gap may be missed. The edges' error also passes into the formation energies of charged states, and of those with a shallow or localised carrier."]}, "run_times": {"this_property": ["Our DFT code, r²SCAN single point (26 atoms, 24 k-points): 10 s on 4 vCPUs (AMD EPYC 9R45).", "Our DFT code, HSE06 single point with band energies (26 atoms, 16 k-points, bands at 4 k-points): 2.2 min on 16 vCPUs (AMD EPYC).", "Our DFT code, r²SCAN single point with band energies (26 atoms, 60 k-points, bands at 4 k-points): 21 s on 4 vCPUs (Intel Xeon 6975P-C).", "Our DFT code, r²SCAN DFPT Γ-point phonons, permittivity and Born charges with their ground state (26 atoms, 24 k-points, further k-points of its own for the field's response): 78 s on 16 vCPUs (Intel Xeon).", "pydefect, finite-size charge corrections, 50 runs: 2 to 12 s each on 4 vCPUs (AMD EPYC), summing to 3.0 min.", "Its runs, timed or not, include those on the perfect crystal, and any on an element, but not those behind its hull of competing phases."]}}